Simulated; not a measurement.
{"material": "amorphous Sb₄₁Ge₂₆Te₃₃", "family": "selector and phase-change alloys", "design": {"base": "Sb", "second": "Ge", "second_percent": 26, "third": "Te", "third_percent": 33, "fourth": null, "fourth_percent": 0}, "nominal_atomic_percent": {"Ge": 26.0, "Sb": 41.0, "Te": 33.0}, "method": "A learned potential (a NEP) cooled 6 melts of about 100 atoms (starting temperature 1200 K) at 0.7 to 2.1 K/ps, under 0.3 GPa, and another, PET-MAD, annealed them. r²SCAN+rVV10 then relaxed each glass's atoms and volume at 0 K. The melts were cooled under a load, which was chosen to bring six trial glasses near their measured densities. So fast a quench leaves more disorder than a real glass has, and the composition may really crystallise or unmix. The cells were relaxed in r²SCAN+rVV10 at one k-point, without spin, first by VASP and then more tightly by our DFT code, which moved a cell's atoms by up to 0.26 Å. The density, the neighbours, the spectrum and HSE06's levels are our DFT code's, of the cells as it left them. The moduli, the formation energy and any dielectric constant are VASP's, of the cells as VASP had left them. A cell counts as relaxed if no force is over 0.15 eV/Å. A learned potential proposes how the ions follow a strain or a field, and directions in which it slides are pinned. That can leave one cell's modulus a fifth too high. The moduli are Voigt's averages, an upper bound. Neighbours are counted within 0.4 Å of the sum of their covalent radii but not across four-membered rings, and their means are over the atoms. The mean bond length averages each kind of bond's median. The formation energy is from the elements' crystals and molecules, whose runs had their own cutoff and k-meshes, with no correction. The electrons' responses are plain r²SCAN's. The spectrum is our DFT code's, of independent electrons on a 2×2×2 mesh, with the empty bands raised by HSE06's shift. Tauc's line is fitted where α is 100,000 to 400,000 per cm. The index is at 1550 nm, from that spectrum alone. The index leaves out the defects' absorption, below the Tauc gap or under 0.25 eV in r²SCAN. A nearly gapless cell's index can be a fifth from the others'. In plain r²SCAN the mean gap of the cells is 0.33 eV at Γ, but 0.01 eV on the spectrum's mesh, so a gap at Γ can overstate a cell's band gap.", "check_against_measurements": {"summary": "Against measurements on chalcogenide films and glasses, this method's mean error, and its root-mean-square error in a change, were: density 3% low and 4% (32 cases, and 1 with no value); Young's modulus 14% low and 20% (32 cases); index 7% high and 11% (18 cases); dielectric constant κ 4% high and 24% (8 cases, and 2 with no value); Tauc gap 22% low and 29% (27 cases). Over amorphous materials of all sorts, they were 1% high and 2% for 50 bond lengths, and 1% high and 13% for 53 coordination numbers. Between like materials the Tauc gap did no better than predicting no change. There were too few cases to judge dielectric constant κ. No formation energy or thermal conductivity was compared. The check didn't have our DFT code's relaxation, spectra and levels, so the errors with those are untested.", "properties": {"density": {"bar": "met", "least_change_taken_as_resolved": "10%"}, "Young's modulus": {"bar": "missed, with an error in a change of 20%, against a bar of 13% and 44% for predicting no change", "least_change_taken_as_resolved": "22%"}, "refractive index": {"bar": "missed, with an error in a change of 11%, against a bar of 3.5% and 22% for predicting no change", "least_change_taken_as_resolved": "13%"}, "mean bond length": {"bar": "missed, with an error in a change of 2.7% among films, against a bar of 2% and 22% for predicting no change", "least_change_taken_as_resolved": "4%"}, "mean coordination number": {"bar": "missed, with an error in a change of 13% (15% among films), against a bar of 10% and 69% for predicting no change", "least_change_taken_as_resolved": "17%"}}, "failed": {"Tauc gap, between like materials": "an error in a change of 29%, against a bar of 9% and 24% for predicting no change"}}, "density_g_per_cm3": {"mean": 5.925, "standard_error": 0.021, "cells": 6}, "youngs_modulus_gpa": null, "refractive_index": {"mean": 5.562, "standard_error": 0.067, "cells": 6}, "mean_coordination": {"mean": 3.1, "standard_error": 0.036, "cells": 6}, "mean_bond_length_angstrom": {"mean": 2.784, "standard_error": 0.009, "cells": 6}, "formation_energy_ev_per_atom": {"mean": 0.087, "standard_error": 0.003, "cells": 6}, "reuss_lower_bound_on_youngs_modulus_gpa": null, "neighbours": {"Ge": {"Ge": {"number": 1.077, "median_distance_angstrom": 2.497}, "Sb": {"number": 1.25, "median_distance_angstrom": 2.71}, "Te": {"number": 1.41, "median_distance_angstrom": 2.727}}, "Sb": {"Ge": {"number": 0.793, "median_distance_angstrom": 2.71}, "Sb": {"number": 1.528, "median_distance_angstrom": 2.924}, "Te": {"number": 0.984, "median_distance_angstrom": 2.885}}, "Te": {"Ge": {"number": 1.111, "median_distance_angstrom": 2.727}, "Sb": {"number": 1.222, "median_distance_angstrom": 2.885}}}, "each_cells_hse06_gap_between_levels_at_gamma_ev": [0.449, 0.359, 0.533, 0.527, 0.534, 0.388], "hse06_shift_of_the_spectrum_ev": 0.183, "each_cells_refractive_index": [5.471, 5.541, 5.292, 5.727, 5.708, 5.634], "notes_on_the_results": {"why_null": "Values of youngs_modulus_gpa and reuss_lower_bound_on_youngs_modulus_gpa that aren't known to be sound are left out.", "remarks": ["1 of the 6 melts showed Bragg peaks at first, and ended amorphous only when cooled again, faster.", "Cell 1 gave no response to a field. As VASP had left it, its gap in r²SCAN is under 0.25 eV, which is too narrow for a finite field.", "Cell 2 gave no response to a field. As VASP had left it, its gap in r²SCAN is under 0.25 eV, which is too narrow for a finite field.", "Cell 3 gave no response to a field. As VASP had left it, its gap in r²SCAN is under 0.25 eV, which is too narrow for a finite field.", "Cell 4 gave no response to a field. As VASP had left it, its gap in r²SCAN is under 0.25 eV, which is too narrow for a finite field.", "HSE06's highest filled and lowest empty levels at Γ may be a defect's.", "HSE06's shift is how much further apart it puts the six levels on each side of the gap, on average, than r²SCAN does.", "No Tauc gap is given, since the fitted line ends below the cells' lowest transitions.", "The cells that have a spectrum have a mean density of 5.925 g/cm³.", "These cells' mean spectrum absorbs at the index's wavelength (α is about 100,000 cm⁻¹), so that figure is the real part."]}, "run_times": ["melt and quench on a learned NEP in LAMMPS, and an anneal on PET-MAD-S 1.6, 6 runs (97 to 103 atoms): 919 to 1,229 s each on 4 vCPUs (AMD EPYC).", "r²SCAN+rVV10 relaxation in our DFT code, 6 runs (97 to 103 atoms): 80 to 167 s each on 8 vCPUs (AMD EPYC).", "r²SCAN optical spectrum and HSE06 levels in our DFT code, 6 runs (97 to 103 atoms): 104 to 214 s each on 16 vCPUs (AMD EPYC, Intel Xeon)."]}